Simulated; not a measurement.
{"formula": "P4S4", "space_group": "C2/c", "property": "orbital make-up of the electronic states", "method": {"name": "r²SCAN+rVV10, with Löwdin's projections of the states", "program": "our DFT code", "known_error": "In our tests on 61 crystals, our DFT code and VASP agreed within 0.05 eV on a centre and 1 point on a share nine times in ten, but another choice of orbitals often changes a share by 10 to 60% of itself, and typically moves a centre by 0.1 eV, or by 0.3 for an early metal's d and 0.7 for a metal's p."}, "notes": ["Our DFT code projects the states on free atoms' orbitals, made orthogonal by Löwdin's method, and our own script averages over energy, so counts and shares are approximate.", "A shell's centre is the mean energy of the middle 80% of its filled states, over all its element's atoms, and its marks are the means around their 10% and 90% points. Its count includes its share of the bonds, so a formally empty shell has one too.", "Energies are from the valence-band top, and states are counted down to −17 eV. A shell may have gaps between its marks, so its centre is a mean and needn't be a level. Weight in a distant band can pull a mark far out, and the centre too.", "The shares of the highest filled and the lowest empty state are means over any states that are degenerate with them. Those within 0.3 eV can differ, since a flatter band nearby can outweigh that state.", "The rest of the states lies in shells that aren't named, such as most elements' outer s, or in no orbital, as between the atoms.", "The remaining notes are on the crystal's structure and ground state.", "A real form can lie above another if it is made at high pressure or temperature. DFT can also misrank two forms, as r²SCAN puts rutile above anatase, and hcp Co above bcc.", "In a crystal of molecules, the gap in r²SCAN+rVV10 was typically 35 to 45% narrower than by G₀W₀ in our tests."], "structure": {"cell": {"a": 9.699, "b": 9.074, "c": 8.647, "beta": 102.92}, "sites": [["P", "8f", 0.001, 0.2011, 0.4363], ["P", "8f", 0.1523, 0.3864, 0.3727], ["S", "4e", 0, 0.05, 0.25], ["S", "4e", 0, 0.5381, 0.25], ["S", "8f", 0.1986, 0.2943, 0.166]], "relaxed_in": "r²SCAN+rVV10", "starting_structure": "a measured one from the Crystallography Open Database"}, "values": {"filled_shells": {"P 3p": {"electrons_per_atom": 3.1, "centre_eV": null, "lower_mark_eV": null, "upper_mark_eV": -0.8}, "S 3p": {"electrons_per_atom": 4.3, "centre_eV": -3.39, "lower_mark_eV": -8.2, "upper_mark_eV": -0.8}}, "shares_within_0.3_eV_of_the_valence_band_top_percent": {"S 3p": 52, "P 3p": 45, "the rest": 4}, "shares_within_0.3_eV_of_the_conduction_band_bottom_percent": {"P 3p": 47, "S 3p": 32, "the rest": 21}, "shares_of_the_highest_filled_state_percent": {"S 3p": 98, "P 3p": 1, "the rest": 1}, "shares_of_the_lowest_empty_state_percent": {"P 3p": 52, "S 3p": 28, "the rest": 19}}, "ground_state": {"method": "r²SCAN+rVV10", "program": "our DFT code", "energy_above_hull_meV_per_atom": 24, "magnetic_order": "none"}, "notes_on_the_results": {"notes": ["Part of P 3p lies far down, among the s bands, which pull its lower mark down to −11.6 eV, and can pull its centre too, which comes out at −4.05 eV, so neither is given as a value.", "The remaining notes are on the crystal's structure and ground state.", "The crystal lies 24 meV per atom above another structure of this formula, one built by analogy with a form of PSe, in space group P2_1/c, whose strongest bonds, judged by their lengths, form chains."]}, "run_times": {"this_property": ["Our DFT code, r²SCAN+rVV10 single point with density of states (16 atoms, 48 k-points, 567-point k-mesh for the density of states): 16 s on 16 vCPUs (AMD EPYC)."]}}